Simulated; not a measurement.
{"formula": "EuTa6O16", "space_group": "Amm2", "property": "relaxed structure and formation energy", "method": {"name": "r²SCAN", "program": "dft", "known_error": "On oxides and halides in our tests, it missed measured formation enthalpies by 0.07 eV per atom and volumes by 1% on average. Its competing phases and elements may have used any of our builds. Put on one zero, their energies agreed within 0.13 meV per atom in nine of ten, but about one magnetic run in fifty ended in another state."}, "notes": ["A learned potential took the relaxation's first steps, and DFT finished it. No distortion of lower symmetry was looked for, except any that an order of spins or orbitals brings, so the crystal may be unstable against one.", "The hull is built from a list of measured and predicted phases of these elements, in the same method. Most of those were relaxed by a learned potential and then loosely by DFT, which in a few left the potential's cell as it was.", "In our tests the cohesive energies of 22 transition metals missed by 0.4 eV per atom on average, and a compound carries its elements' errors in proportion.", "A label such as Ta1 counts that element's sites, in the structure's order.", "The formation energy is relative to distorted bcc Eu (antiferromagnetic in r²SCAN), bcc Ta and O₂ molecules.", "Our list of phases has no other structure of this formula, so none was compared.", "r²SCAN can make the volume of a compound of divalent Eu 5% too small.", "r²SCAN can choose the wrong magnetic order in a metal."], "caution": "Some of these results are doubtful; see the notes after them.", "structure": {"cell": {"a": 3.868, "b": 10.317, "c": 14.783}, "sites": [["Eu", "2a", 0, 0, 0.0001], ["Ta", "2b", 0.5, 0, 0.1888], ["Ta", "2b", 0.5, 0, 0.4045], ["Ta", "4e", 0.5, 0.1839, 0.8392], ["Ta", "4e", 0.5, 0.1849, 0.5861], ["O", "2a", 0, 0, 0.1764], ["O", "2a", 0, 0, 0.3991], ["O", "2b", 0.5, 0, 0.5436], ["O", "2b", 0.5, 0, 0.8888], ["O", "4d", 0, 0.1708, 0.8611], ["O", "4d", 0, 0.1906, 0.5856], ["O", "4e", 0.5, 0.1244, 0.2894], ["O", "4e", 0.5, 0.1258, 0.084], ["O", "4e", 0.5, 0.1475, 0.7149], ["O", "4e", 0.5, 0.1921, 0.4463]], "relaxed_in": "r²SCAN", "before_relaxation": {"source": "a guess, made by putting other elements into another crystal's structure, and relaxing or resizing it with learned potentials", "space_group": "Amm2", "cell": {"a": 3.873, "b": 10.328, "c": 14.794}, "sites": [["Eu", "2a", 0, 0, 0], ["Ta", "2b", 0.5, 0, 0.1883], ["Ta", "2b", 0.5, 0, 0.4041], ["Ta", "4e", 0.5, 0.1839, 0.84], ["Ta", "4e", 0.5, 0.1847, 0.5864], ["O", "2a", 0, 0, 0.1755], ["O", "2a", 0, 0, 0.3993], ["O", "2b", 0.5, 0, 0.5439], ["O", "2b", 0.5, 0, 0.8903], ["O", "4d", 0, 0.1694, 0.8612], ["O", "4d", 0, 0.1919, 0.5846], ["O", "4e", 0.5, 0.124, 0.2893], ["O", "4e", 0.5, 0.1255, 0.0831], ["O", "4e", 0.5, 0.1476, 0.7149], ["O", "4e", 0.5, 0.192, 0.446]]}}, "values": {"formation_energy_eV_per_atom": -3.162, "energy_above_hull_meV_per_atom": 14, "cohesive_energy_eV_per_atom": 7.31, "band_gap_eV": 0.0, "states_at_fermi_level_per_eV_per_atom": 0.19, "unenhanced_sommerfeld_coefficient_mJ_per_K2_per_mol_of_atoms": 0.44, "density_g_per_cm3": 8.41, "volume_Å3_per_atom": 12.82, "magnetic_order": "ferromagnetic", "kind_of_order_is_decided_in_this_method": false, "net_moment_μB_per_formula_unit": 6.96, "formation_energy_with_spin_orbit_eV_per_atom": -3.158, "band_gap_with_spin_orbit_eV": 0.0, "states_at_fermi_level_with_spin_orbit_per_eV_per_atom": null, "dimensions_of_bonding": 3, "is_polar": true, "nearest_neighbours_Å": {"Ta–O": 1.88, "Eu–O": 2.54}, "neighbours": {"Eu": "9 O at 2.54 to 2.71 Å [2 more O at 3.43 Å]", "Ta1, Ta3 and Ta4": "6 O at 1.88 to 2.11 Å [TaO₆ octahedron, uneven bonds, angles 71 to 108°]", "Ta2": "7 O at 1.94 to 2.13 Å [TaO₇ pentagonal bipyramid]", "O1 and O5": "2 Ta at 1.94 to 1.97 Å (159 to 169° apart) and 1 Eu at 2.61 to 2.71 Å", "O2, O6 and O9": "2 Ta at 1.88 to 1.94 Å (157 to 176° apart)", "O3": "3 Ta (2 at 2.01 and 1 at 2.06 Å)", "O4 and O8": "2 Ta at 1.95 to 2.03 Å (129 to 138° apart) and 2 Eu at 2.54 to 2.64 Å", "O7 and O10": "3 Ta at 1.96 to 2.13 Å"}, "shortest_distances_of_other_pairs_Å": {"Ta–Ta": 3.19, "Eu–Ta": 3.39, "Eu–Eu": 3.87}, "lowest_mixture_of_other_formulas": [{"formula": "EuTa4O11", "space_group": "P6_322", "share_of_atoms": 0.696, "formation_energy_eV_per_atom": -3.213, "structure_is_by_analogy": true}, {"formula": "Ta2O5", "space_group": "C2/c", "share_of_atoms": 0.304, "formation_energy_eV_per_atom": -3.09, "structure_is_by_analogy": true}], "energy_above_that_mixture_meV_per_atom": 14}, "notes_on_the_results": {"notes": ["The values with spin–orbit coupling rest on a further run, with no atom moved and the spins started along c. All the others leave it out. The states vary steeply with energy near the Fermi level, so their average can be far from the density at that level itself.", "The states at the Fermi level are averaged over about 0.1 eV. Its bands overlap so little that this average may be what gives it most of them, so they and the Sommerfeld coefficient are only rough.", "Another state ties with parallel spins, which are shown by convention.", "Through its 9 O, Eu shares faces with 2 Eu and 2 Ta, edges with 4 Ta, and corners with 4 Ta. Through its 6 to 7 O, each Ta shares faces with 0 to 2 Eu, edges with 0 to 2 Eu and 1 to 5 Ta, and corners with 0 to 2 Eu and 2 to 6 Ta.", "The relaxed crystal is itself among the listed phases, one built by analogy with a form of BaTa₆O₁₆.", "The magnetic order is undecided, since the lowest states are too close to rank with confidence.", "Any gap is under 0.05 eV, as the valence and conduction bands touch or nearly do. r²SCAN puts europium's filled 4f states too high, which often closes a gap, and then makes its magnetic order unreliable. In that functional the crystal's electrons nearly fill whole bands, so the real one may well be a semiconductor.", "With spin–orbit coupling it has no gap, as the valence and conduction bands, of both spins together, touch. Without it there is none, as they touch."]}, "run_times": {"relaxation_and_ground_state": ["The learned potential PET-OMat, first guess at the structure, which DFT may not use (23 atoms): 18 s on 4 vCPUs (Intel Xeon).", "r²SCAN single point (23 atoms, 40 k-points, spin-polarised): 25 s on 4 vCPUs (Intel Xeon).", "r²SCAN single point, 20 runs (spin-polarised): from 12 s (23 atoms, 128 k-points, light settings) to 2.0 min (46 atoms, 168 k-points) on 16 vCPUs, summing to 9.8 min.", "r²SCAN relaxation (23 atoms, 144 k-points, spin-polarised, 6 steps): 49 s on 16 vCPUs (Intel Xeon).", "r²SCAN single point with band energies, 3 runs (23 atoms, 336 k-points, spin-polarised): from 43 s (bands at 10 k-points) to 2.4 min (bands at 147 k-points) on 16 vCPUs (Intel Xeon), summing to 4.1 min.", "r²SCAN single point with density of states (23 atoms, 64 k-points, 512-point k-mesh for the density of states, spin-polarised): 71 s on 16 vCPUs (AMD EPYC).", "r²SCAN+SOC single point with density of states (23 atoms, 64 k-points, 512-point k-mesh for the density of states): 9.3 min on 16 vCPUs (Intel Xeon).", "r²SCAN+SOC single point with band energies (23 atoms, 64 k-points, bands at 16 k-points): 37 s on 16 vCPUs (Intel Xeon).", "Together these used 6.9 vCPU-hours."]}}